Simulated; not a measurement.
{"formula": "La5Sn3C", "space_group": "P6_3/mcm", "property": "surface energy and work function", "of": {"face": "(0 0 0 1)", "termination": "half a plane of La2C, with La3Sn3 at 1.76 Å beneath it as cut"}, "method": {"name": "r²SCAN on a slab", "program": "dft"}, "notes": ["Those differ slightly, which adds to the error of any difference between the runs, and can by itself fail a check.", "The cut leaves half of one plane on each side, and a face that ends in a whole plane can have very different values.", "The cut breaks 15.3 La–Sn (3.36 to 4.01 Å), 3.8 La–C (2.68 Å) and 2.6 La–La (3.52 Å) bonds per nm², for the two new faces together.", "The slab is bare and stoichiometric. A learned potential (PET-OMat) chose its cut and starting positions, from which r²SCAN relaxed it, with its middle held.", "The values leave out spin–orbit coupling."], "caution": "Some of these results are doubtful; see the notes after them.", "structure": {"cell": {"a": 9.503, "c": 7.036}, "sites": [["La", "4d", "1/3", "2/3", 0], ["La", "6g", 0.2126, 0, 0.25], ["Sn", "6g", 0.5858, 0, 0.25], ["C", "2b", 0, 0, 0]], "relaxed_in": "r²SCAN", "starting_structure": "a calculated one from the Materials Project", "slab": {"atoms": 72, "thickness_A": 14.1, "surface_cell": {"a": 9.5, "b": 16.46, "gamma": 90.0}}}, "values": {"surface_energy_J_per_m2": null, "work_function_eV": null}, "ground_state": {"method": "r²SCAN", "program": "dft", "energy_above_hull_meV_per_atom": 47, "magnetic_order": "ferromagnetic"}, "notes_on_the_results": {"notes": ["More than 3.5 Å below the face, neighbouring atoms move 0.5 Å against each other as the slab relaxes, so it may no longer be a piece of this crystal. So its figures are unreliable, and none is given as a value.", "The remaining notes are on the crystal's structure and ground state.", "DFT often gives a metal weak moments that the real one lacks, so this one's may not be real."], "on_the_method": {"known_error": "None applies, since it gives no value."}}, "run_times": {"this_property": ["The learned potential PET-OMat, first guess at the structure, which DFT may not use (18 atoms): 7 s on 4 vCPUs (AMD EPYC).", "The learned potential PET-OMat, screening and relaxations of candidate slabs, 3 runs (at most 96 atoms): from 73 s (1 face) to 5.4 min (12 faces) on 16 vCPUs, summing to 8.6 min.", "r²SCAN relaxation in a fixed cell, 4 runs (72 atoms, 12 k-points, spin-polarised, cell with vacuum): from 5.2 min (6 steps) to 7.9 min (7 steps) on 32 vCPUs, summing to 27 min.", "r²SCAN relaxation in a fixed cell, 2 runs (36 atoms, spin-polarised, cell with vacuum): 3.4 min (24 k-points, 5 steps) and 7.3 min (16 k-points, 17 steps) on 16 vCPUs (AMD EPYC).", "r²SCAN single point, 11 runs: from 77 s (18 atoms, 360 k-points, spin-polarised) to 5.2 min (36 atoms, 240 k-points, spin-polarised) on 16 vCPUs, summing to 35 min.", "r²SCAN single point, 2 runs (18 atoms, 460 k-points): 9 s and 24 s (spin-polarised) on one H100 GPU.", "r²SCAN single point (18 atoms, 460 k-points, spin-polarised): 16 min on 16 vCPUs (AMD EPYC).", "Together these used 33 vCPU-hours and 33 s of an H100.", "These runs were for 4 cuts of its faces together."]}}